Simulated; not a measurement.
{"formula": "Rb2Ra3Br8", "space_group": "C2/m", "property": "relaxed structure and formation energy", "method": {"name": "r²SCAN+rVV10", "program": "dft", "known_error": "On compounds with a large volume per atom in our tests, it missed measured formation enthalpies by 0.06 eV per atom and volumes by 1.7% on average."}, "notes": ["The values with spin–orbit coupling rest on a further run, with no atom moved. All the others leave it out.", "The hull is built from a list of measured and predicted phases of these elements, in the same method. Most of those were relaxed by a learned potential and then loosely by DFT, which in a few left the potential's cell as it was.", "A label such as Ra1 counts that element's sites, in the structure's order.", "The formation energy is relative to bcc Rb, bcc Ra and solid Br₂.", "Our list of phases has no other structure of this formula, so none was compared.", "Nearly all the compounds of Ra from which the hull is built are copies of like elements' compounds, so a missing competing phase is likelier than usual.", "Radium has no stable isotope, so this crystal is radioactive.", "The gap of a halide in r²SCAN+rVV10 is typically 25 to 35% too narrow, by our tests."], "structure": {"cell": {"a": 16.656, "b": 9.939, "c": 8.294, "beta": 111.96}, "sites": [["Rb", "4i", 0.2758, 0, 0.8548], ["Ra", "2a", 0, 0, 0], ["Ra", "4h", 0, 0.2614, 0.5], ["Br", "4i", 0.1101, 0, 0.4283], ["Br", "4i", 0.3877, 0, 0.5834], ["Br", "8j", 0.1225, 0.221, 0.9101]], "relaxed_in": "r²SCAN+rVV10", "before_relaxation": {"source": "a guess, made by putting other elements into a known structure and scaling its cell", "space_group": "C2/m", "cell": {"a": 17.458, "b": 9.645, "c": 8.218, "beta": 109.53}, "sites": [["Rb", "4i", 0.2722, 0, 0.8421], ["Ra", "2a", 0, 0, 0], ["Ra", "4h", 0, 0.2582, 0.5], ["Br", "4i", 0.1023, 0, 0.4092], ["Br", "4i", 0.388, 0, 0.5524], ["Br", "8j", 0.1096, 0.2241, 0.8957]]}}, "values": {"formation_energy_eV_per_atom": -2.212, "energy_above_hull_meV_per_atom": 140, "cohesive_energy_eV_per_atom": 3.64, "band_gap_eV": 4.73, "gap_is_direct": false, "least_direct_gap_eV": 4.77, "density_g_per_cm3": 3.88, "volume_Å3_per_atom": 48.98, "magnetic_order": "none", "formation_energy_with_spin_orbit_eV_per_atom": -2.208, "band_gap_with_spin_orbit_eV": 4.66, "least_direct_gap_with_spin_orbit_eV": 4.66, "dimensions_of_bonding": 3, "is_polar": false, "nearest_neighbours_Å": {"Ra–Br": 3.25, "Rb–Br": 3.42}, "neighbours": {"Rb": "6 Br at 3.42 to 3.58 Å [distorted RbBr₆ trigonal prism]", "Ra1": "6 Br (4 at 3.27 and 2 at 3.33 Å) [RaBr₆ octahedron, angles 84 to 96°]", "Ra2": "6 Br (2 at 3.25, 2 at 3.27 and 2 at 3.36 Å) [RaBr₆ octahedron, angles 79 to 98°]", "Br1": "3 Ra (1 at 3.33 and 2 at 3.36 Å) and 1 Rb at 3.58 Å", "Br2": "2 Ra at 3.25 Å and 1 Rb at 3.42 Å", "Br3": "2 Ra at 3.27 Å and 2 Rb at 3.45 and 3.53 Å"}, "lowest_mixture_of_other_formulas": [{"formula": "Rb2RaBr4", "space_group": "I-42d", "share_of_atoms": 0.538, "formation_energy_eV_per_atom": -2.216, "structure_is_by_analogy": true}, {"formula": "RaBr2", "space_group": "Pnma", "share_of_atoms": 0.462, "formation_energy_eV_per_atom": -2.511, "structure_is_by_analogy": true}], "energy_above_that_mixture_meV_per_atom": 140}, "notes_on_the_results": {"notes": ["DFT reaches this structure both by itself and after a learned potential has taken the relaxation's first steps. No distortion of lower symmetry was looked for, except any that an order of spins or orbitals brings, so the crystal may be unstable against one.", "Through its 6 Br, each Ra shares edges with 4 Ra. That count leaves out Rb.", "No moments survive from a start with parallel spins.", "The band gap is indirect, from a point near k = (0.25, 0.03, −0.4) to Γ. The least direct gap lies at Γ. Here k is in the reciprocal axes of the conventional cell."]}, "run_times": {"relaxation_and_ground_state": ["The learned potential PET-MAD, first guess at the structure, which DFT may not use (13 atoms): 13 s on 4 vCPUs (AMD EPYC).", "r²SCAN+rVV10 single point, 2 runs (13 atoms, 24 k-points, spin-polarised): 60 to 64 s each on 16 vCPUs (Intel Xeon).", "r²SCAN+rVV10 single point (13 atoms, 12 k-points): 51 s on 4 vCPUs (Intel Xeon).", "r²SCAN+rVV10 relaxation, 3 runs (13 atoms): from 38 s (12 k-points, 2 steps) to 3.1 min (24 k-points, 12 steps) on 16 vCPUs (Intel Xeon), summing to 4.8 min.", "r²SCAN+rVV10 relaxation (13 atoms, 8 k-points, 7 steps): 4.4 min on 4 vCPUs (Intel Xeon).", "r²SCAN+rVV10 single point with band energies, 3 runs (13 atoms, 24 k-points): from 24 s (bands at 17 k-points) to 43 s (bands at 69 k-points) on 16 vCPUs (Intel Xeon), summing to 99 s.", "r²SCAN+rVV10+SOC single point with band energies (13 atoms, 12 k-points, bands at 12 k-points): 1.8 min on 16 vCPUs (Intel Xeon).", "Together these used 3.1 vCPU-hours."]}}